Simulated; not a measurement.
{"formula": "Bi4Ti3O12", "space_group": "Pc", "property": "electronic permittivity and Born charges", "method": {"name": "HSE06 perturbation theory, with the ions held, on the structure from r²SCAN", "program": "dft", "known_error": "In our tests of HSE06 on 19 crystals without moments, the electronic permittivity was typically 2% from the measured one, and at worst 35% too low."}, "notes": ["Those differ slightly, which adds to the error of any difference between the runs, and can by itself fail a check.", "The indices and the reflectance, at normal incidence, hold well below the gap and above the vibrations, and the polarisability is by Clausius and Mossotti's relation. A single permittivity is a mean over directions, and the single index and the reflectance follow from the mean electronic permittivity. The principal indices are listed lowest first, and the birefringence is their spread.", "Tensors have x along a and y in the plane of a and b, and a Born tensor is that of the atom at its site's listed position, with a row for each direction of the field. An element's sites are numbered in the structure's order.", "The structure's stability wasn't tested in HSE06.", "The values leave out spin–orbit coupling.", "The remaining notes are on the crystal's structure and ground state.", "With spin–orbit coupling a gap in r²SCAN is usually too narrow, so it needn't be nearer the real one than the gap without."], "caution": "Some of these results are doubtful; see the notes after them.", "structure": {"cell": {"a": 16.789, "b": 5.41, "c": 5.464, "beta": 99.33}, "sites": [["Bi", "2a", 0, 0.227, 0], ["Bi", "2a", 0.154, 0.2712, 0.5815], ["Bi", "2a", 0.4459, 0.2464, 0.7437], ["Bi", "2a", 0.7114, 0.25, 0.8803], ["Ti", "2a", 0.3225, 0.2508, 0.2317], ["Ti", "2a", 0.5814, 0.2524, 0.3573], ["Ti", "2a", 0.8346, 0.252, 0.49], ["O", "2a", 0.0782, 0.4896, 0.8176], ["O", "2a", 0.0784, 0.01, 0.3177], ["O", "2a", 0.2183, 0.3041, 0.1861], ["O", "2a", 0.3347, 0.0352, 0.5378], ["O", "2a", 0.3584, 0.4838, 1.0006], ["O", "2a", 0.4656, 0.1856, 0.348], ["O", "2a", 0.5661, 0.4633, 0.6677], ["O", "2a", 0.6004, 0.0267, 0.1244], ["O", "2a", 0.6983, 0.3229, 0.4671], ["O", "2a", 0.8001, 0.0282, 0.2177], ["O", "2a", 0.8276, 0.4515, 0.8026], ["O", "2a", 0.9397, 0.191, 0.5527]], "relaxed_in": "r²SCAN", "starting_structure": "a calculated one from the Materials Project"}, "values": {"electronic_permittivity": 5.79, "refractive_index": 2.41, "principal_refractive_indices": [2.377, 2.385, 2.456], "birefringence": 0.079, "reflectance_below_the_gap": 0.17, "electronic_polarisability_Å3_per_formula_unit": 35.9, "electronic_permittivity_tensor": [[5.66, 0, -0.02], [0, 6.03, 0], [-0.02, 0, 5.68]], "born_charges_e": [{"site": "Bi1", "mean": 4.75, "tensor": [[4.51, 0.85, 0.43], [0.47, 4.81, -0.16], [0.02, -0.18, 4.92]]}, {"site": "Bi2", "mean": 4.71, "tensor": [[4.52, 0.77, -0.5], [0.4, 4.85, 0.24], [-0.17, 0.39, 4.75]]}, {"site": "Bi3", "mean": 4.82, "tensor": [[4.65, -0.06, -0.2], [0.15, 5.21, 0.07], [0.04, -0.13, 4.59]]}, {"site": "Bi4", "mean": 4.93, "tensor": [[4.6, -0.16, 0.02], [-0.04, 5.29, -0.25], [-0.25, -0.2, 4.91]]}, {"site": "Ti1", "mean": 5.47, "tensor": [[5.7, -0.38, -0.41], [-0.38, 5.67, -0.23], [-0.1, 0.04, 5.05]]}, {"site": "Ti2", "mean": 5.81, "tensor": [[5.25, -0.44, -0.26], [0.02, 6.67, 0.18], [-0.12, -0.14, 5.5]]}, {"site": "Ti3", "mean": 5.59, "tensor": [[5.49, -0.35, 0.68], [-0.48, 5.9, 0.18], [0.27, -0.16, 5.37]]}, {"site": "O1", "mean": -2.9, "tensor": [[-2.77, -0.17, 0.28], [-0.47, -3.0, 0.06], [0.23, -0.24, -2.94]]}, {"site": "O2", "mean": -2.91, "tensor": [[-2.67, -0.22, -0.15], [-0.38, -2.99, -0.31], [-0.11, 0.07, -3.07]]}, {"site": "O3", "mean": -2.86, "tensor": [[-4.65, 0.98, 0.09], [0.95, -2.04, 0.3], [-0.13, 0.37, -1.89]]}, {"site": "O4", "mean": -3.02, "tensor": [[-2.17, -0.94, -0.01], [-0.79, -3.77, 1.22], [-0.06, 1.31, -3.1]]}, {"site": "O5", "mean": -3.01, "tensor": [[-2.24, -0.48, 0.53], [-0.62, -3.48, 0.58], [0.43, 0.54, -3.31]]}, {"site": "O6", "mean": -3.04, "tensor": [[-3.54, -0.39, 0.38], [-0.37, -2.85, -0.56], [0.2, -0.55, -2.73]]}, {"site": "O7", "mean": -3.11, "tensor": [[-2.49, -0.28, 0.12], [-0.4, -4.04, -1.53], [-0.08, -1.47, -2.8]]}, {"site": "O8", "mean": -3.16, "tensor": [[-2.29, 0.6, 0.5], [0.72, -3.81, -1.48], [0.55, -1.32, -3.38]]}, {"site": "O9", "mean": -3.05, "tensor": [[-3.26, -0.42, -0.46], [-0.43, -2.88, 0.46], [-0.32, 0.59, -3.01]]}, {"site": "O10", "mean": -3.06, "tensor": [[-2.02, -0.28, -0.27], [-0.34, -3.53, -0.78], [-0.13, -0.69, -3.63]]}, {"site": "O11", "mean": -3.01, "tensor": [[-2.32, -0.46, 0.22], [-0.26, -3.81, -1.47], [0.43, -1.55, -2.9]]}, {"site": "O12", "mean": -2.94, "tensor": [[-4.3, 1.15, -0.99], [1.11, -2.18, 0], [-0.71, -0.08, -2.33]]}]}, "measured": ["Measured on Bi4Ti3O12 (phase not stated): refractive index 2.59 (single crystal).", "Measured on Bi4Ti3O12 (phase not stated): refractive index 2.6725 (at 589 nm)."], "ground_state": {"method": "r²SCAN", "program": "dft", "energy_above_hull_meV_per_atom": 0, "magnetic_order": "none"}, "notes_on_the_results": {"notes": ["The field's k-mesh was a little too coarse. So HSE06's response is corrected by two thirds of the change that r²SCAN shows from that mesh to a converged one, since HSE06's electronic permittivity changed by about that share in our tests. Uncorrected, the mean electronic permittivity is 5.75.", "The remaining notes are on the crystal's structure and ground state.", "The ground state's band edges weren't searched for again with spin–orbit coupling, so its gap with that may be too wide.", "Without spin–orbit coupling, a wide gap in r²SCAN of an oxide of Bi is typically within about 10% of the measured edge of absorption."]}, "run_times": {"this_property": ["HSE06 single point (38 atoms, 12 k-points): 46 s on 16 vCPUs (AMD EPYC).", "HSE06 DFPT permittivity and Born charges with their ground state (38 atoms, 12 k-points): 19 min on 32 vCPUs (Intel Xeon).", "r²SCAN DFPT permittivity and Born charges with their ground state (38 atoms, 12 k-points): 2.5 min on 16 vCPUs (AMD EPYC).", "r²SCAN DFPT permittivity and Born charges with their ground state (38 atoms, 40 k-points, further k-points of its own for the field's response): 57 s on 16 vCPUs (AMD EPYC).", "Together these used 11 vCPU-hours."]}}